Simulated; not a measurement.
{"formula": "Sc2InP", "space_group": "R-3m", "property": "Bader charges", "method": {"name": "r²SCAN, with Bader's analysis of the density", "program": "our DFT code", "known_error": "In our tests on over 100 crystals, our DFT code's and VASP's mean charges of an element differed by 0.01 e in the median, and by about 0.3 e at most, in perchlorates, where our DFT code's match a calculation with all the electrons."}, "notes": ["A Bader charge is not an oxidation state: in a salt it's usually smaller, and in an alloy it also counts how the atoms share the space.", "Our own script averages the atoms' charges, and gives any maximum of the density on a bond between two like atoms of a non-metal or metalloid to those atoms.", "Electrons between the atoms, as in an electride, count as an atom's unless the density has a maximum there."], "structure": {"cell": {"a": 3.65, "c": 22.815}, "sites": [["Sc", "6c", 0, 0, 0.232], ["In", "3a", 0, 0, 0], ["P", "3b", 0, 0, 0.5]], "relaxed_in": "r²SCAN", "starting_structure": "a calculated one from the Alexandria database"}, "values": {"mean_charges_e": {"Sc": 1.56, "In": -1.21, "P": -1.91}, "mean_basin_volumes_Å3": {"Sc": 12.1, "In": 36.5, "P": 27.1}}, "ground_state": {"method": "r²SCAN", "program": "our DFT code", "energy_above_hull_meV_per_atom": 61, "magnetic_order": "none"}, "run_times": {"this_property": ["Our DFT code, r²SCAN single point with Bader charges (4 atoms, 2,700 k-points): 20 s on 4 vCPUs (Intel Xeon)."]}}